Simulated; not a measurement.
{"formula": "C5H8O3", "space_group": "C2/c", "property": "orbital make-up of the electronic states", "method": {"name": "r²SCAN+rVV10, with Löwdin's projections of the states", "program": "our DFT code", "known_error": "In our tests on 61 crystals, our DFT code and VASP agreed within 0.05 eV on a centre and 1 point on a share nine times in ten, but another choice of orbitals often changes a share by 10 to 60% of itself, and typically moves a centre by 0.1 eV, or by 0.3 for an early metal's d and 0.7 for a metal's p."}, "notes": ["Our DFT code projects the states on free atoms' orbitals, made orthogonal by Löwdin's method, and our own script averages over energy, so counts and shares are approximate.", "A shell's centre is the mean energy of the middle 80% of its filled states, over all its element's atoms, and its marks are the means around their 10% and 90% points. Its count includes its share of the bonds, so a formally empty shell has one too.", "What a shell has below the lowest energy that is counted, as in the 2s bands of N, O and F, is left out, so its count can be short.", "Energies are from the valence-band top, and states are counted down to −12 eV. A shell may have gaps between its marks, so its centre is a mean and needn't be a level. Weight in a distant band can pull a mark far out, and the centre too.", "The shares of the highest filled and the lowest empty state are means over any states that are degenerate with them. Those within 0.3 eV can differ, since a flatter band nearby can outweigh that state.", "The rest of the states lies in shells that aren't named, such as most elements' outer s, or in no orbital, as between the atoms.", "The remaining notes are on the crystal's structure and ground state.", "In a crystal of molecules, the gap in r²SCAN+rVV10 was typically 35 to 45% narrower than by G₀W₀ in our tests."], "structure": {"cell": {"a": 11.108, "b": 6.7, "c": 7.154, "beta": 100.94}, "sites": [["C", "4e", 0, 0.0509, 0.25], ["C", "8f", 0.0625, 0.2715, 0.8183], ["C", "8f", 0.1676, 0.351, 0.735], ["H", "8f", 0.0558, 0.3452, 0.9517], ["H", "8f", 0.155, 0.5112, 0.713], ["H", "8f", 0.1711, 0.2792, 0.599], ["H", "8f", 0.2546, 0.3282, 0.8326], ["O", "4e", 0, 0.231, 0.25], ["O", "8f", 0.0827, 0.0605, 0.8644]], "relaxed_in": "r²SCAN+rVV10", "starting_structure": "a measured one from the Crystallography Open Database"}, "values": {"filled_shells": {"C 2p": {"electrons_per_atom": 2.7, "centre_eV": -3.79, "lower_mark_eV": -8.0, "upper_mark_eV": -1.1}, "H 1s": {"electrons_per_atom": 0.7, "centre_eV": -3.76, "lower_mark_eV": -9.1, "upper_mark_eV": -1.2}, "O 2p": {"electrons_per_atom": 4.5, "centre_eV": -3.03, "lower_mark_eV": -8.1, "upper_mark_eV": -0.3}}, "shares_within_0.3_eV_of_the_valence_band_top_percent": {"O 2p": 73, "C 2p": 18, "H 1s": 7, "the rest": 2}, "shares_within_0.3_eV_of_the_conduction_band_bottom_percent": {"C 2p": 54, "O 2p": 36, "H 1s": 4, "the rest": 5}, "shares_of_the_highest_filled_state_percent": {"O 2p": 58, "C 2p": 31, "H 1s": 10, "the rest": 2}, "shares_of_the_lowest_empty_state_percent": {"C 2p": 54, "O 2p": 35, "H 1s": 5, "the rest": 6}}, "ground_state": {"method": "r²SCAN+rVV10", "program": "our DFT code", "energy_above_hull_meV_per_atom": 152, "magnetic_order": "none"}, "notes_on_the_results": {"notes": ["The remaining notes are on the crystal's structure and ground state.", "Its volume ends 6% smaller than in the measured structure from which it began. The calculation leaves out thermal and zero-point expansion.", "Another structure of this formula, a measured one (COD 2238479) in space group P2_1/c, made of separate C₅H₈O₃ molecules whose atoms are bonded differently, lies 18 meV per atom below the crystal."]}, "run_times": {"this_property": ["Our DFT code, r²SCAN+rVV10 single point with density of states (32 atoms, 100 k-points, 800-point k-mesh for the density of states): 52 s on 16 vCPUs (Intel Xeon)."]}}